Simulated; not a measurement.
{"formula": "Cs2SrEuSb2", "space_group": "P-4m2", "property": "orbital make-up of the electronic states", "method": {"name": "r²SCAN+rVV10, with Löwdin's projections of the states", "program": "our DFT code", "known_error": "In our tests on 61 crystals, our DFT code and VASP agreed within 0.05 eV on a centre and 1 point on a share nine times in ten, but another choice of orbitals often changes a share by 10 to 60% of itself, and typically moves a centre by 0.1 eV, or by 0.3 for an early metal's d and 0.7 for a metal's p."}, "notes": ["Our DFT code projects the states on free atoms' orbitals, made orthogonal by Löwdin's method, and our own script averages over energy, so counts and shares are approximate.", "A shell's centre is the mean energy of the middle 80% of its filled states, over all its element's atoms, and its marks are the means around their 10% and 90% points. Its count includes its share of the bonds, so a formally empty shell has one too.", "Energies are from the valence-band top, and states are counted down to −12 eV, or −17 for Cs 5p, Eu 5d, Sb 5s and Sb 5p. A shell may have gaps between its marks, so its centre is a mean and needn't be a level. Weight in a distant band can pull a mark far out, and the centre too.", "The shares of the highest filled and the lowest empty state are means over any states that are degenerate with them. Those within 0.3 eV can differ, since a flatter band nearby can outweigh that state.", "The rest of the states lies in shells that aren't named, such as most elements' outer s, or in no orbital, as between the atoms. At the lowest empty state it is so large that the named shells are a poor description. Most metals' empty p shells aren't projected on, so their neighbours' counts and shares take in part of that weight.", "The empty d shell of Sr is projected on for the shares, and not for the counts.", "The empty d shell of Cs isn't projected on, so the other atoms' shares take in part of that weight.", "The d shells of Sr and Eu are wide enough to take in part of the neighbours' states, so their weight in the filled states can be too high.", "These states are calculated without spin–orbit coupling, which would split Cs 5p, Eu 4f and Sb 5p.", "The remaining notes are on the crystal's structure and ground state.", "r²SCAN can make the volume of a compound of divalent Eu 5% too small.", "r²SCAN puts europium's filled 4f states too high, so the real gap may be much wider than r²SCAN's.", "With spin–orbit coupling a gap in r²SCAN+rVV10 is usually too narrow, so it needn't be nearer the real one than the gap without.", "r²SCAN+rVV10 can choose the wrong magnetic order, or give one to a crystal that really has none."], "structure": {"cell": {"a": 5.616, "c": 8.792}, "sites": [["Cs", "2g", 0, 0.5, 0.3687], ["Sr", "1a", 0, 0, 0], ["Eu", "1b", 0.5, 0.5, 0], ["Sb", "2g", 0, 0.5, 0.8051]], "relaxed_in": "r²SCAN+rVV10", "starting_structure": "a calculated one from the Open Quantum Materials Database"}, "values": {"filled_shells": {"Cs 5p": {"electrons_per_atom": 6.0, "centre_eV": -10.44, "lower_mark_eV": -10.6, "upper_mark_eV": -10.3}, "Eu 5d": {"electrons_per_atom": 1.4, "centre_eV": null, "lower_mark_eV": null, "upper_mark_eV": -1.4}, "Eu 4f": {"electrons_per_atom": 7.0, "centre_eV": -0.02, "lower_mark_eV": -0.1, "upper_mark_eV": 0.0}, "Sb 5s": {"electrons_per_atom": 1.7, "centre_eV": -8.56, "lower_mark_eV": -8.8, "upper_mark_eV": -8.5}, "Sb 5p": {"electrons_per_atom": 4.5, "centre_eV": -1.71, "lower_mark_eV": -2.5, "upper_mark_eV": -1.4}}, "shares_within_0.3_eV_of_the_valence_band_top_percent": {"Eu 4f": 98, "Sb 5p": 1, "the rest": 1}, "shares_within_0.3_eV_of_the_conduction_band_bottom_percent": {"Eu 5d": 32, "Sr 4d": 25, "Sb 5s": 2, "Sb 5p": 2, "Eu 4f": 1, "the rest": 38}, "shares_of_the_highest_filled_state_percent": {"Eu 4f": 97, "Sb 5p": 2}, "shares_of_the_lowest_empty_state_percent": {"Sb 5s": 24, "Eu 4f": 5, "Eu 5d": 4, "Sr 4d": 1, "the rest": 65}}, "ground_state": {"method": "r²SCAN+rVV10", "program": "our DFT code", "energy_above_hull_meV_per_atom": 2, "magnetic_order": "antiferromagnetic"}, "notes_on_the_results": {"notes": ["Part of Eu 5d lies far down, among the s bands, which pull its lower mark down to −8.7 eV, and can pull its centre too, which comes out at −2.76 eV, so neither is given as a value.", "The highest energy at which Cs 5p holds most of the states is −10.27 eV, and the next band begins 1.30 eV above that."]}, "run_times": {"this_property": ["Our DFT code, r²SCAN+rVV10 single point with density of states, 2 runs (12 atoms, 4×4×4 k-mesh, 7×7×7 k-mesh for the density of states, spin-polarised): 71 s to 2.3 min each on 16 vCPUs (Intel Xeon).", "Of these, the runs added for the analysis of the shells (methods run: r²SCAN+rVV10) used 37 vCPU-minutes.", "Of these, the runs added for the analysis of the band edges (methods run: r²SCAN+rVV10) used 19 vCPU-minutes.", "A calculation may also rest on runs that weren't added for it."]}}